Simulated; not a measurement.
{"material": "amorphous Y₃₃Ti₂₈Si₂₀Ta₁₉ oxide", "family": "amorphous high-κ oxides", "design": {"base": "Y", "second": "Ti", "second_percent": 28, "third": "Si", "third_percent": 20, "fourth": "Ta", "fourth_percent": 19, "nitrogen": 0}, "nominal_atomic_percent": {"O": 65.87, "Si": 6.83, "Ta": 6.48, "Ti": 9.56, "Y": 11.26}, "method": "One cell of this glass, which learned potentials quenched from the melt and DFT then relaxed. One cell's values scatter about the glass's. Springs kept the hot anions from pairing. So fast a quench leaves more disorder than a real glass has, and the composition may really crystallise or unmix. VASP then calculated the cells in r²SCAN+rVV10 at one k-point, without spin. A cell counts as relaxed if no force is over 0.15 eV/Å. A learned potential proposes how the ions follow a strain or a field, and directions in which it slides are pinned. That can leave one cell's modulus a fifth too high. The moduli are Voigt's averages, an upper bound. Neighbours are counted within 1.32 times the cation's usual distance to its three nearest anions, and their means are over the cations. The mean bond length averages each kind of bond's median. The formation energy is from the elements' crystals and molecules, whose runs had their own cutoff and k-meshes, with no correction. The electrons' responses are plain r²SCAN's. The spectrum is of independent electrons on a finer mesh, with the empty bands raised by HSE06's shift. Tauc's line is fitted where α is 30,000 to 200,000 per cm, and no gap is given where it ends well below the cells' lowest transitions. The index is at 633 nm, from ε∞ in a finite field, with that spectrum's dispersion.", "check_against_measurements": {"summary": "Against measurements on dense films and bulk glasses of oxides and oxynitrides, this method's mean error, and its root-mean-square error in a change, were: density 1% low and 5% (45 cases); Young's modulus 18% low and 21% (29 cases); index 1% high and 3% (34 cases); dielectric constant κ 3% low and 37% (76 cases); Tauc gap 13% low and 23% (31 cases, and 1 with no value). Over amorphous materials of all sorts, they were 1% high and 2% for 50 bond lengths, and 1% high and 13% for 53 coordination numbers. No formation energy or thermal conductivity was compared.", "properties": {"density": {"bar": "met", "least_change_taken_as_resolved": "12%"}, "Young's modulus": {"bar": "missed, with an error in a change of 21% (23% among films), against a bar of 11% and 64% for predicting no change", "least_change_taken_as_resolved": "26%"}, "refractive index": {"bar": "missed, with an error in a change of 4.1% among films, against a bar of 3.5% and 19% for predicting no change", "least_change_taken_as_resolved": "7%"}, "dielectric constant κ": {"bar": "missed, with an error in a change of 37% (45% among films), against a bar of 15% and 90% for predicting no change", "least_change_taken_as_resolved": "57%"}, "Tauc gap": {"bar": "missed, with an error in a change of 23%, against a bar of 9% and 39% for predicting no change", "least_change_taken_as_resolved": "26%"}, "mean bond length": {"bar": "missed, with an error in a change of 2.7% among films, against a bar of 2% and 22% for predicting no change", "least_change_taken_as_resolved": "4%"}, "mean coordination number": {"bar": "missed, with an error in a change of 13% (15% among films), against a bar of 10% and 69% for predicting no change", "least_change_taken_as_resolved": "17%"}}}, "atoms_in_the_cell": {"O": 68, "Si": 7, "Ta": 7, "Ti": 10, "Y": 11}, "density_g_per_cm3": 4.943, "youngs_modulus_gpa": 87.77, "mean_coordination": 5.429, "mean_bond_length_angstrom": 2.029, "formation_energy_ev_per_atom": -3.349, "static_dielectric_constant": 13.228, "refractive_index": 1.989, "tauc_gap_ev": 4.507, "bulk_modulus_gpa": 75.049, "shear_modulus_gpa": 33.626, "electronic_dielectric_constant": 3.816, "hse06_gap_between_levels_at_gamma_ev": 4.418, "failures": [], "structure_from_the_learned_potential": {"cubic_cell_side_angstrom": 11.169, "positions_angstrom": {"O": [[9.442, 7.309, 5.897], [2.16, 6.474, 8.116], [5.534, 9.258, 3.134], [8.263, 3.082, 0.34], [8.871, 2.182, 4.751], [2.926, 7.371, 2.017], [8.023, 8.903, 4.152], [10.691, 1.086, 6.687], [5.616, 2.837, 0.84], [8.616, 4.867, 7.942], [7.856, 1.309, 7.008], [7.146, 10.155, 8.487], [8.988, 9.85, 6.375], [2.445, 0.581, 4.772], [7.613, 8.127, 1.786], [11.119, 4.272, 4.749], [5.64, 10.732, 0.603], [0.993, 9.86, 5.741], [10.21, 11.012, 4.225], [8.526, 10.668, 0.095], [4.184, 2.973, 9.457], [4.702, 4.943, 8.004], [4.806, 8.089, 8.24], [5.066, 4.642, 3.43], [9.992, 2.906, 2.424], [3.883, 0.659, 2.278], [7.352, 2.914, 2.823], [2.505, 9.594, 3.31], [10.925, 5.869, 7.34], [9.445, 2.364, 9.325], [2.958, 10.749, 10.847], [6.96, 8.136, 6.498], [8.739, 0.726, 2.3], [0.973, 0.872, 2.631], [0.787, 4.25, 1.538], [2.391, 1.068, 7.632], [4.259, 10.255, 6.074], [5.509, 1.932, 7.099], [0.154, 8.954, 3.269], [6.649, 3.905, 9.485], [8.458, 5.713, 10.64], [11.065, 10.831, 9.395], [1.597, 8.459, 10.465], [0.442, 6.405, 2.973], [3.632, 4.578, 5.662], [0.478, 2.405, 10.731], [9.615, 8.17, 0.068], [2.272, 9.374, 7.932], [10.545, 5.047, 9.655], [2.743, 3.253, 3.582], [6.7, 8.568, 10.427], [8.021, 7.334, 8.883], [1.877, 4.714, 10.401], [4.878, 2.381, 4.779], [4.14, 8.379, 10.799], [6.511, 6.824, 3.884], [7.143, 4.12, 5.259], [1.415, 3.553, 7.881], [6.855, 0.645, 4.757], [10.632, 8.033, 8.801], [8.987, 5.273, 3.548], [4.679, 10.879, 8.894], [6.992, 5.064, 1.657], [6.641, 1.137, 9.824], [2.673, 2.598, 0.823], [10.969, 10.331, 0.836], [2.196, 7.326, 5.205], [4.712, 5.439, 10.621]], "Si": [[4.083, 3.764, 4.331], [6.8, 8.254, 3.208], [8.356, 8.49, 5.742], [6.969, 3.476, 1.282], [8.757, 2.107, 3.118], [5.068, 4.367, 9.5], [1.417, 3.513, 0.264]], "Ta": [[9.273, 0.483, 5.795], [10.731, 4.683, 3.042], [2.542, 10.775, 6.468], [11.09, 9.289, 10.416], [3.46, 9.557, 9.491], [1.7, 7.759, 3.424], [8.512, 3.954, 9.664]], "Ti": [[2.508, 1.799, 2.527], [1.015, 5.087, 8.625], [6.933, 10.467, 10.577], [6.368, 0.671, 8.16], [9.631, 6.421, 8.727], [6.858, 5.055, 3.519], [6.604, 8.397, 8.324], [6.731, 2.25, 5.606], [0.927, 10.667, 3.911], [7.98, 7.412, 11.12]], "Y": [[9.297, 5.017, 5.814], [9.822, 1.327, 0.351], [9.38, 9.735, 2.228], [0.634, 7.933, 6.921], [4.473, 1.389, 11.004], [3.901, 6.55, 6.799], [3.591, 3.023, 7.307], [3.908, 9.565, 1.511], [0.359, 1.653, 8.594], [4.854, 0.053, 4.223], [3.0, 6.545, 11.132]]}}, "structure_relaxed_by_dft": {"cubic_cell_side_angstrom": 11.042, "positions_angstrom": {"O": [[9.395, 7.422, 5.631], [1.961, 6.392, 7.894], [5.419, 9.239, 3.138], [8.236, 3.144, 0.259], [8.699, 2.319, 4.762], [2.859, 7.36, 2.036], [7.893, 9.073, 4.133], [10.698, 1.298, 6.711], [5.606, 2.904, 0.763], [8.544, 3.821, 7.404], [7.746, 1.141, 6.955], [7.127, 9.82, 8.498], [9.084, 9.876, 6.344], [2.472, 0.648, 4.807], [7.578, 8.115, 1.863], [10.996, 4.496, 4.798], [5.736, 10.37, 0.53], [0.962, 9.968, 5.851], [10.124, 0.129, 4.177], [8.742, 10.272, 0.171], [4.081, 2.881, 9.296], [4.587, 4.876, 7.836], [4.797, 7.908, 8.159], [4.985, 4.66, 3.236], [9.916, 2.951, 2.471], [3.89, 0.692, 2.151], [7.299, 3.154, 2.722], [2.389, 9.582, 3.261], [10.537, 5.951, 7.433], [9.331, 1.992, 9.273], [3.014, 10.561, 10.72], [6.869, 8.336, 6.339], [8.52, 0.837, 2.277], [0.962, 0.831, 2.489], [0.904, 4.303, 1.624], [2.449, 1.059, 7.675], [4.292, 10.087, 5.947], [5.441, 1.815, 7.101], [0.043, 8.959, 3.738], [6.538, 3.705, 9.22], [8.023, 5.572, 10.122], [0.065, 10.763, 9.861], [1.659, 8.201, 10.227], [0.245, 6.523, 2.779], [3.47, 4.692, 5.473], [0.374, 2.496, 10.702], [9.538, 7.406, 10.871], [2.304, 9.168, 7.82], [10.176, 4.779, 9.468], [2.712, 3.215, 3.439], [6.964, 8.062, 10.212], [7.949, 6.728, 7.945], [1.716, 4.77, 10.246], [4.746, 2.526, 4.876], [4.202, 8.179, 10.733], [6.442, 6.855, 3.929], [6.908, 4.251, 5.164], [1.349, 3.516, 7.762], [6.705, 0.879, 4.631], [10.323, 8.209, 8.68], [8.818, 5.293, 3.5], [4.636, 10.665, 8.709], [7.009, 5.273, 1.439], [6.706, 0.897, 9.785], [2.674, 2.625, 0.676], [11.033, 9.224, 1.218], [2.045, 7.317, 5.133], [4.692, 5.318, 10.463]], "Si": [[3.994, 3.839, 4.205], [6.711, 8.288, 3.246], [8.319, 8.61, 5.675], [6.949, 3.63, 1.133], [8.611, 2.217, 3.116], [5.001, 4.254, 9.313], [1.377, 3.574, 0.278]], "Ta": [[9.291, 0.68, 5.821], [10.6, 4.744, 3.06], [2.625, 10.648, 6.52], [10.992, 8.991, 10.429], [3.478, 9.299, 9.398], [1.539, 7.777, 3.386], [8.451, 3.677, 9.243]], "Ti": [[2.468, 1.806, 2.335], [0.863, 5.034, 8.468], [7.097, 10.049, 10.497], [6.313, 0.486, 8.112], [9.407, 6.546, 8.996], [6.766, 5.082, 3.526], [6.61, 8.055, 8.164], [6.64, 2.314, 5.671], [0.964, 10.686, 3.999], [7.795, 6.857, 0.313]], "Y": [[9.073, 5.182, 5.845], [9.64, 1.382, 0.343], [9.314, 9.738, 2.441], [0.4, 7.933, 6.757], [4.574, 1.325, 10.843], [3.714, 6.535, 6.668], [3.521, 3.007, 7.102], [3.85, 9.432, 1.512], [0.475, 1.568, 8.673], [4.753, 0.169, 4.171], [3.006, 6.388, 0.079]]}}, "run_times": ["melt and quench on the learned potential PET-MAD-S 1.6 (with VASP's single points, to correct its pressure), 6 runs (100 to 103 atoms): 3,450 to 9,964 s each on 4 vCPUs (AMD EPYC, Intel Xeon).", "r²SCAN+rVV10 relaxation in VASP, 6 runs (100 to 103 atoms): 294 to 2,612 s each on 16 vCPUs (AMD EPYC, Intel Xeon).", "r²SCAN response to a field in VASP, 4 runs (100 to 103 atoms): 850 to 1,352 s each on 16 vCPUs (AMD EPYC, Intel Xeon).", "r²SCAN+rVV10 force constants in VASP, 4 runs (100 to 103 atoms): 490 to 930 s each on 16 vCPUs (AMD EPYC, Intel Xeon).", "r²SCAN+rVV10 elastic constants in VASP, 6 runs (100 to 103 atoms): 625 to 939 s each on 16 vCPUs (AMD EPYC, Intel Xeon).", "HSE06 levels in VASP, 4 runs (100 to 103 atoms): 167 to 465 s each on 16 vCPUs (AMD EPYC).", "r²SCAN optical spectrum in VASP, 4 runs (100 to 103 atoms): 505 to 1,549 s each on 16 vCPUs (AMD EPYC, Intel Xeon)."]}